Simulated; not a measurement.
{"material": "AlN with Ca on 8.33% of the cation sites and Ti on 8.33% of the cation sites, as a (0001) film at -1% biaxial strain", "wanted": "its permittivity, stiffness and piezoelectric constants", "series": ["AlN with 4 X on cation sites and 4 Ti on cation sites, in a cell of 48 formula units, as a film at -1% strain: the element X changes", "AlN with 4 Ca on cation sites and 4 Ti on cation sites, in a cell of 48 formula units, as a film: the strain changes", "AlN with 4 Ca on cation sites and 4 X on cation sites, in a cell of 48 formula units, as a film at -1% strain: the element X changes", "AlN with n Ca on cation sites and n Ti on cation sites, in a cell of 48 formula units, as a film at -1% strain: the number n changes"], "method": "Plane-wave PAW DFT in our DFT code, at 0 K, in a neutral periodic cell of 48 formula units, Al40Ca4Ti4N48, with a smooth cutoff centred at 570 eV (510 in HSE06). Structures were searched with the learned potential PET-MAD, and relaxed on the forces of r²SCAN+rVV10. The cations are in one fixed quasi-random arrangement. The film is a bulk cell with no surfaces, whose plane is held at this strain from the same composition's stress-free wurtzite phase (positive is tensile). Its height is free. Values in r²SCAN, PBEsol and LDA are each relaxed again in that functional, on its own lattice. Gaps are between the last filled and the first empty level on four k-points that include Γ, after a search for lower electronic states, and HSE06's are on the r²SCAN+rVV10 structures. Optical permittivities and Born charges are by perturbation theory, on k-points that our DFT code refines. The ions' harmonic response, the stiffness and the Berry phases are by finite differences on the k-point (¼, ¼, ¼).", "definitions": "Permittivities are relative and at fixed strain, stiffnesses are at fixed field, and piezoelectric constants are the proper ones. All are those of one domain, with no part from moving walls, hopping defects or a change of phase. Axis 3 is c, from a cation to the anion that it bonds along c, and the tensors are averaged about it. d33f = e33/C33 and e31f = e31 − e33·C13/C33 are a clamped film's, kt² = e33²/(e33² + ε₀·ε33·C33), and the sound speed is the longitudinal one at open circuit. Stiffnesses are the slopes of the stress in the strained state, and C13 is that of σ3. The effective polar frequency is that at which one vibration with all the Born charges' strength would give the ions' part of the permittivity. The shifts are means along axis 3, for a field or a strain along it, and linearity is tested only there. Coordinations are Hoppe's effective ones.", "known_errors": ["Mean errors of r²SCAN+rVV10 against measurements at room temperature, with marks that were set beforehand: undoped wurtzites' stiffness, 5% on 15 values (mark 10%); undoped wurtzites' piezoelectric constants, 17% on 6 values (mark 20%); undoped wurtzites' static permittivity, 8% on 5 values (mark 15%); AlScN's stiffness, 5% on 14 values (mark 10%) and 8% on 6 changes with doping (mark 50%); AlScN's piezoelectric constants e, 10% on 11 values (mark 20%) and 22% on 2 changes with doping (mark 50%); AlScN's piezoelectric constants d, 13% on 7 values (mark 30%); d33 in wurtzite alloys other than AlScN, 57% on 4 values (mark 30%), which misses; their gain in d33, 37% on 6 changes with doping (mark 50%); AlN alloys' coupling, 36% on 7 values (mark 30%) and 65% on 2 changes with doping (mark 50%), which misses; AlN alloys' sound speed, 6% on 5 values (mark 7%) and 20% on 3 changes with doping (mark 50%); AlN alloys' static permittivity, 19% on 8 values (mark 20%); wurtzites' optical permittivity, 12% on 11 values (mark 10%) and 37% on 5 changes with doping (mark 50%), which misses.", "For AlN and its alloys alone, the sizes were off by these amounts: static permittivity −35 to +15% (9 values); constants e −13 to +24% (14 values); constants d −22 to +28% (9 values); coupling −4 to +94% (7 values); stiffness −16 to +14% (19 values); optical permittivity −6 to −3% (3 values).", "Most alloys' measured values are films' or resonators', and laboratories differ by up to about half, so that error may not all be the method's. Strained films, GaN's piezoelectric constants and hosts other than AlN, GaN and ZnO weren't checked against measurements.", "Against denser k-meshes, in three alloys, the semilocal permittivities, stiffnesses and e33 moved by 0.2% at most, and the shears' e by under 2%.", "In 8 polar cells VASP, along our DFT code's patterns of shifts, differed on average by 12.6% in the ions' part of ε33, 1.2% in e33 and 0.3% in C33.", "In 12 nitride alloys, the standard deviation between two or three quasi-random arrangements was 0 to 8% in e33, 1 to 12% in d33f and 0 to 5% in ε33."], "phases": {"wurtzite": {"static_permittivity_33": {"r²SCAN+rVV10": 11.09, "r²SCAN": 11.16, "PBEsol": 11.92, "LDA": 11.62}, "static_permittivity_11": {"r²SCAN+rVV10": 8.85, "r²SCAN": 8.88, "PBEsol": 9.45, "LDA": 9.26}, "optical_permittivity_33": {"r²SCAN+rVV10": 4.99, "r²SCAN": 4.97, "PBEsol": 5.47, "LDA": 5.39}, "optical_permittivity_11": {"r²SCAN+rVV10": 4.7, "r²SCAN": 4.68, "PBEsol": 5.13, "LDA": 5.06}, "e33_C_per_m2": {"r²SCAN+rVV10": 1.45, "r²SCAN": 1.4, "PBEsol": 1.55, "LDA": 1.62}, "e31_C_per_m2": {"r²SCAN+rVV10": -0.6, "r²SCAN": -0.57, "PBEsol": -0.62, "LDA": -0.66}, "e15_C_per_m2": {"r²SCAN+rVV10": -0.4, "r²SCAN": -0.38, "PBEsol": -0.41, "LDA": -0.43}, "d33f_pm_per_V": {"r²SCAN+rVV10": 4.51, "r²SCAN": 4.37, "PBEsol": 5.22, "LDA": 5.25}, "e31f_C_per_m2": {"r²SCAN+rVV10": -1.14, "r²SCAN": -1.09, "PBEsol": -1.24, "LDA": -1.32}, "thickness_coupling_kt2_percent": {"r²SCAN+rVV10": 6.2, "r²SCAN": 5.8, "PBEsol": 7.1, "LDA": 7.6}, "C33_GPa": {"r²SCAN+rVV10": 322, "r²SCAN": 322, "PBEsol": 296, "LDA": 309}, "C11_GPa": {"r²SCAN+rVV10": 352, "r²SCAN": 351, "PBEsol": 328, "LDA": 343}, "C12_GPa": {"r²SCAN+rVV10": 151, "r²SCAN": 149, "PBEsol": 147, "LDA": 155}, "C13_GPa": {"r²SCAN+rVV10": 120, "r²SCAN": 118, "PBEsol": 118, "LDA": 126}, "C44_GPa": {"r²SCAN+rVV10": 98, "r²SCAN": 98, "PBEsol": 89, "LDA": 93}, "sound_speed_along_c_km_per_s": {"r²SCAN+rVV10": 10.13, "r²SCAN": 10.12, "PBEsol": 9.78, "LDA": 9.89}, "gap_eV": {"r²SCAN+rVV10": 1.99, "r²SCAN": 1.99, "PBEsol": 1.73, "LDA": 1.71, "HSE06": 2.95}, "lattice_constants_A": {"r²SCAN+rVV10": [3.148, 5.059], "r²SCAN": [3.152, 5.066], "PBEsol": [3.155, 5.061], "LDA": [3.131, 5.018]}, "what_explains_them_in_r²SCAN+rVV10": {"c_over_a": 1.607, "mean_u": 0.3821, "least_and_most_buckling_of_a_column_A": [0.33, 0.69], "volume_per_cation_site_A3": 21.71, "density_g_per_cm3": 3.352, "by_element": {"Al": {"coordination": 3.9, "bond_A": 1.888, "bader_charge_e": 2.5, "born_charge_11_33_e": [2.58, 2.72], "shift_against_N_pm_per_MV_per_cm": 0.24, "shift_against_N_pm_per_percent_of_strain": 0.79}, "Ca": {"coordination": 4.0, "bond_A": 2.229, "bader_charge_e": 1.42, "born_charge_11_33_e": [2.19, 2.38], "shift_against_N_pm_per_MV_per_cm": 0.24, "shift_against_N_pm_per_percent_of_strain": 2.36}, "Ti": {"coordination": 4.0, "bond_A": 1.93, "bader_charge_e": 2.05, "born_charge_11_33_e": [3.47, 3.87], "shift_against_N_pm_per_MV_per_cm": 0.35, "shift_against_N_pm_per_percent_of_strain": 1.57}, "N": {"coordination": 3.7, "bond_A": 1.896, "bader_charge_e": -2.37, "born_charge_11_33_e": [-2.62, -2.79]}}, "mean_stress_in_the_plane_GPa": -4.0, "effective_polar_frequency_11_33_per_cm": [637, 558], "ions'_part_of_the_permittivity_33": {"linear": 6.11, "between fields of ±1 MV/cm": 6.11}, "with_the_ions_clamped": {"e33_C_per_m2": -0.55, "C33_GPa": 438}, "ions'_part_of_e33_C_per_m2": {"linear": 2.0, "between strains of ±0.5%": 2.0}}}}, "changes": {"from": "AlN with Ca on 8.33% of the cation sites and Ti on 8.33% of the cation sites, as a (0001) film at 0% biaxial strain", "the wurtzite phase's static permittivity along c": {"r²SCAN+rVV10": -0.22, "r²SCAN": -0.21, "PBEsol": -0.26, "LDA": -0.26, "methods_agree_on_the_sign": "yes"}, "the wurtzite phase's e33, in C/m²": {"r²SCAN+rVV10": -0.22, "r²SCAN": -0.22, "PBEsol": -0.23, "LDA": -0.25, "methods_agree_on_the_sign": "yes"}, "the wurtzite phase's d33 with its plane clamped, in pm/V": {"r²SCAN+rVV10": -1.11, "r²SCAN": -1.08, "PBEsol": -1.35, "LDA": -1.34, "methods_agree_on_the_sign": "yes"}, "the wurtzite phase's thickness coupling kt², in %": {"r²SCAN+rVV10": -2.4, "r²SCAN": -2.3, "PBEsol": -2.7, "LDA": -2.9, "methods_agree_on_the_sign": "yes"}, "the wurtzite phase's C33, in GPa": {"r²SCAN+rVV10": 24, "r²SCAN": 24, "PBEsol": 24, "LDA": 26, "methods_agree_on_the_sign": "yes"}}, "r²SCAN+rVV10_structure_of_the_wurtzite_phase": {"cell_A": [[9.444, 0.0, 0.0], [0.0, 10.905, 0.0], [0.0, 0.0, 10.117]], "fractional_positions": {"Al": "0.0005 0.9989 0.9993; 0.1653 0.2476 0.9961; 0.0014 0.1640 0.2492; 0.1598 0.4077 0.2525; 0.9979 0.9989 0.5011; 0.1634 0.2521 0.5003; 0.9974 0.1663 0.7485; 0.1614 0.4103 0.7462; 0.0049 0.5008 0.9947; 0.1601 0.7531 0.0070; 0.9987 0.6670 0.2565; 0.1614 0.9219 0.2504; 0.9966 0.5016 0.5064; 0.1569 0.7543 0.5003; 0.9987 0.6684 0.7488; 0.1592 0.9174 0.7558; 0.3312 0.9958 0.9951; 0.5007 0.2553 0.0044; 0.3317 0.1707 0.2440; 0.5027 0.4086 0.2503; 0.5000 0.2481 0.4953; 0.3327 0.1581 0.7544; 0.3284 0.4942 0.0181; 0.5010 0.7475 0.0047; 0.5053 0.9249 0.2562; 0.5068 0.7531 0.4997; 0.4995 0.9134 0.7516; 0.8324 0.2555 0.9918; 0.6671 0.1629 0.2560; 0.6706 0.9978 0.5043; 0.8348 0.2467 0.5008; 0.6656 0.1672 0.7424; 0.8369 0.4187 0.7505; 0.6673 0.5015 0.9989; 0.8400 0.7490 0.9947; 0.8351 0.9219 0.2572; 0.6740 0.5012 0.5029; 0.8374 0.7529 0.5048; 0.6751 0.6711 0.7473; 0.8405 0.9150 0.7484", "Ca": "0.3318 0.0080 0.5004; 0.5011 0.4074 0.7499; 0.3320 0.6677 0.7633; 0.6674 0.0054 0.9874", "Ti": "0.3292 0.6693 0.2329; 0.3282 0.4962 0.4821; 0.8374 0.4143 0.2471; 0.6724 0.6704 0.2502", "N": "0.9970 0.0025 0.1879; 0.1613 0.2492 0.1834; 0.9995 0.1660 0.4380; 0.1483 0.4153 0.4359; 0.9996 0.0049 0.6887; 0.1651 0.2453 0.6910; 0.9969 0.1672 0.9385; 0.1696 0.4156 0.9390; 0.0038 0.5021 0.1873; 0.1563 0.7535 0.1955; 0.9953 0.6620 0.4411; 0.1422 0.9081 0.4293; 0.0014 0.4995 0.6934; 0.1447 0.7615 0.6831; 0.0047 0.6633 0.9404; 0.1633 0.9149 0.9478; 0.3334 0.0004 0.1936; 0.5053 0.2460 0.1919; 0.3290 0.2010 0.4227; 0.5139 0.4177 0.4401; 0.3279 0.9932 0.7198; 0.4941 0.2186 0.6734; 0.3353 0.1686 0.9457; 0.4958 0.4242 0.9746; 0.3290 0.4906 0.2118; 0.5062 0.7556 0.1953; 0.3323 0.6741 0.4329; 0.5221 0.9080 0.4360; 0.3081 0.4880 0.6579; 0.5230 0.7560 0.6803; 0.3288 0.6619 0.9974; 0.4781 0.8977 0.9357; 0.6715 0.0015 0.2084; 0.8334 0.2486 0.1874; 0.6703 0.1667 0.4424; 0.8357 0.4144 0.4366; 0.6720 0.9985 0.6986; 0.8350 0.2538 0.6872; 0.6637 0.2016 0.9235; 0.8370 0.4228 0.9432; 0.6680 0.5001 0.1929; 0.8388 0.7528 0.1899; 0.6736 0.6648 0.4366; 0.8350 0.9157 0.4452; 0.6911 0.5117 0.6836; 0.8374 0.7509 0.6900; 0.6684 0.6667 0.9440; 0.8589 0.9034 0.9307"}}, "run_times": ["one phase's search with PET-MAD, and its r²SCAN+rVV10 relaxations in our DFT code, 2 runs (96 atoms): 167 to 256 s each on 8 vCPUs (AMD EPYC).", "one phase's r²SCAN+rVV10 relaxations in our DFT code as a clamped film, with starts and steps from PET-MAD (96 atoms): 104 s on 8 vCPUs (AMD EPYC).", "r²SCAN+rVV10 relaxations and responses to fields and strains, for 1 phase, in our DFT code (96 atoms): 701 s on 16 vCPUs (AMD EPYC).", "the phases relaxed again in r²SCAN, in our DFT code, with steps from PET-MAD (96 atoms): 70 s on 8 vCPUs (AMD EPYC).", "r²SCAN relaxations and responses to fields and strains, for 1 phase, in our DFT code (96 atoms): 557 s on 16 vCPUs (Intel Xeon 6975P-C).", "the phases relaxed again in PBEsol, in our DFT code, with steps from PET-MAD (96 atoms): 64 s on 8 vCPUs (AMD EPYC).", "PBEsol relaxations and responses to fields and strains, for 1 phase, in our DFT code (96 atoms): 332 s on 16 vCPUs (AMD EPYC).", "the phases relaxed again in LDA, in our DFT code, with steps from PET-MAD (96 atoms): 66 s on 8 vCPUs (AMD EPYC).", "LDA relaxations and responses to fields and strains, for 1 phase, in our DFT code (96 atoms): 576 s on 16 vCPUs (Intel Xeon).", "HSE06 single points in our DFT code, with a search for lower electronic states (96 atoms): 11 s on one H100."]}